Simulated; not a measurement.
{"formula": "Lu4Hf3O12", "space_group": "P-1", "property": "vacancy", "of": {"defect": "Lu vacancy", "site": ["Lu", "2i", 0.3063, 0.1349, 0.6112], "charge": 0}, "method": {"name": "r²SCAN supercell, relaxed in a fixed cell", "program": "dft", "known_error": "In 25 pure metals the vacancy's energy was 0.3 eV from the measured one on average and up to 1.1 eV off, and five vacancies other than O's in compounds with a gap were 0.2 to 1.1 eV too low; no alloy or metallic compound was checked, and of magnetic compounds only two oxides, whose O vacancies were 0.3 and 0.9 eV too high."}, "notes": ["It is in a supercell of 114 atoms that repeats every 11.5 Å.", "In the compound the chemical potential of Lu is at most its element's, and wherever it is lower, the vacancy costs less by as much.", "Only the neutral defect was calculated, though in a crystal with a gap a charged one may cost less.", "An element's sites are numbered in the order in which the structure lists them.", "The values leave out spin–orbit coupling.", "The remaining notes are on the crystal's structure and ground state.", "The gap in r²SCAN is typically 20 to 30% too narrow, by our tests.", "With spin–orbit coupling a gap in r²SCAN is usually too narrow, so it needn't be nearer the real one than the gap without."], "caution": "Some of these results are doubtful; see the notes after them.", "values": {"formation_energy_with_its_atom_put_in_its_element_eV": 14.03, "the_same_with_no_atom_moved_eV": 15.61, "element_as": "hcp Lu (space group P6_3/mmc, ferromagnetic in r²SCAN, unlike the real metal; the moments lower that metal by about 25 meV per Lu atom)", "change_of_net_moment_muB": 1.0}, "structure": {"cell": {"a": 6.237, "b": 6.259, "c": 6.438, "alpha": 99.86, "beta": 98.75, "gamma": 99.48}, "sites": [["Lu", "2i", 0.3063, 0.1349, 0.6112], ["Lu", "2i", 0.3882, 0.6986, 0.8662], ["Hf", "1a", 0, 0, 0], ["Hf", "2i", 0.1509, 0.6039, 0.3291], ["O", "2i", 0.0284, 0.6771, 0.8864], ["O", "2i", 0.0822, 0.9185, 0.3075], ["O", "2i", 0.1721, 0.4267, 0.5736], ["O", "2i", 0.3157, 0.0699, 0.941], ["O", "2i", 0.4142, 0.5812, 0.1787], ["O", "2i", 0.4149, 0.8116, 0.5681]], "relaxed_in": "r²SCAN", "starting_structure": "a guess, made by putting other elements into another crystal's structure, and relaxing or resizing it with learned potentials"}, "ground_state": {"method": "r²SCAN", "program": "dft", "energy_above_hull_meV_per_atom": 0, "magnetic_order": "none"}, "notes_on_the_results": {"notes": ["Of the sites that DFT relaxed, the cheapest is Lu1.", "Relaxing moves the nearest atoms: 7 O by between 0.88 Å inwards and 0.39 Å outwards. The distances that shorten by 0.4 Å or more, to under 3.6 Å, are 1 Hf–O from 2.97 to 2.45 Å, 1 O–O from 2.76 to 1.34 Å, 1 Hf–O from 4.06 to 3.21 Å, 1 Lu–O from 4.63 to 3.50 Å, 1 O–O from 3.22 to 2.72 Å, 1 O–O from 3.77 to 3.22 Å and 1 more, which may include new bonds.", "The crystal's gap in r²SCAN is 5.04 eV, and the vacancy leaves 1.0 empty states in it, about 1.2 eV above the valence band. Further empty levels lie down to about 0.1 eV under the conduction band, and its filled levels lie up to about 0.1 eV above the valence band.", "Many real oxides, nitrides and halides trap a hole on one or two anions beside a cation's vacancy, and a functional without exact exchange tends to spread it. So such a vacancy's empty levels may lie much deeper in the gap, and nothing here shows that it is a shallow acceptor.", "A learned potential (PET-OMat) gave DFT its first guesses, and found no other low minimum by pushing the atoms around this vacancy. 16 further starting structures for DFT had a new bond between two of the vacancy's anions, or one anion moved into the empty site. One of the second kind gave the lowest form. Also relaxed: Lu2 from a pushed guess, 0.15 eV higher (its largest move is O's 1.00 Å and its shortest new contact is O–O at 1.33 Å); Lu1 from a starting structure with an anion in the empty site, 0.18 eV higher (its largest move is O's 1.17 Å and its shortest new contact is O–O at 1.32 Å); Lu1 from a starting structure with bonded anions, 0.31 eV higher (its largest move is O's 1.47 Å and its shortest new contact is O–O at 1.34 Å); Lu1 from a starting structure with bonded anions, 0.42 eV higher; Lu1 from a starting structure with bonded anions, 0.44 eV higher; Lu1 from its first guess, 0.65 eV higher; Lu2 from its first guess, 0.69 eV higher; Lu2 from a starting structure with bonded anions, 0.70 eV higher; Lu2 from a starting structure with bonded anions, 0.72 eV higher; Lu2 from a starting structure with an anion in the empty site, 0.81 eV higher; Lu2 from a starting structure with an anion in the empty site, 0.90 eV higher; Lu1 from a starting structure with an anion in the empty site, 0.92 eV higher; and 2 more."]}, "run_times": {"this_property": ["The learned potential PET-OMat, relaxations of a supercell with a vacancy (113 atoms, 2 defect positions): 1.8 min on 16 vCPUs (Intel Xeon).", "r²SCAN relaxation in a fixed cell, 39 runs (4 k-points): from 63 s (113 atoms, 8 steps) to 9.3 min (113 atoms, spin-polarised, 14 steps) on 16 vCPUs, summing to 2.7 h.", "r²SCAN single point, 46 runs (113 atoms, spin-polarised): from 35 s to 4.8 min (both of those: 4 k-points) on 16 vCPUs, summing to 89 min.", "r²SCAN single point, 2 runs (19 atoms): 17 s (24 k-points) and 60 s (72 k-points) on 4 vCPUs (Intel Xeon).", "Together these used 67 vCPU-hours.", "Its runs, timed or not, include those on the perfect crystal, but not any shared ones behind its element's energy."]}}